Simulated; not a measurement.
{"material": "amorphous Ge₄₈Sb₂₂S₃₀", "family": "selector and phase-change alloys", "design": {"base": "Ge", "second": "S", "second_percent": 30, "third": "Sb", "third_percent": 22, "fourth": null, "fourth_percent": 0}, "nominal_atomic_percent": {"Ge": 48.0, "S": 30.0, "Sb": 22.0}, "method": "One cell of this glass, which learned potentials quenched from the melt and DFT then relaxed. One cell's values scatter about the glass's. The melts were cooled under a load, which was chosen to bring six trial glasses near their measured densities. So fast a quench leaves more disorder than a real glass has, and the composition may really crystallise or unmix. The cells were relaxed in r²SCAN+rVV10 at one k-point, without spin, first by VASP and then more tightly by our DFT code, which moved this cell's atoms by up to 0.74 Å. The density, the neighbours, the spectrum and HSE06's levels are our DFT code's, of the cells as it left them. The moduli, the formation energy and any dielectric constant are VASP's, of the cells as VASP had left them. A cell counts as relaxed if no force is over 0.15 eV/Å. A learned potential proposes how the ions follow a strain or a field, and directions in which it slides are pinned. That can leave one cell's modulus a fifth too high. The moduli are Voigt's averages, an upper bound. Neighbours are counted within 0.4 Å of the sum of their covalent radii but not across four-membered rings, and their means are over the atoms. The mean bond length averages each kind of bond's median. The formation energy is from the elements' crystals and molecules, whose runs had their own cutoff and k-meshes, with no correction. The electrons' responses are plain r²SCAN's. The spectrum is our DFT code's, of independent electrons on a 2×2×2 mesh, with the empty bands raised by HSE06's shift. Tauc's line is fitted where α is 100,000 to 400,000 per cm. The index is at 1550 nm, from that spectrum alone. The index leaves out the defects' absorption, below the Tauc gap or under 0.25 eV in r²SCAN. A nearly gapless cell's index can be a fifth from the others'. In plain r²SCAN this cell's gap is 0.44 eV at Γ, but 0.14 eV on the spectrum's mesh, so a gap at Γ overstates its band gap.", "check_against_measurements": {"summary": "Against measurements on chalcogenide films and glasses, this method's mean error, and its root-mean-square error in a change, were: density 3% low and 4% (32 cases, and 1 with no value); Young's modulus 14% low and 20% (32 cases); index 7% high and 11% (18 cases); dielectric constant κ 4% high and 24% (8 cases, and 2 with no value); Tauc gap 22% low and 29% (27 cases). Over amorphous materials of all sorts, they were 1% high and 2% for 50 bond lengths, and 1% high and 13% for 53 coordination numbers. Between like materials the Tauc gap did no better than predicting no change. There were too few cases to judge dielectric constant κ. No formation energy or thermal conductivity was compared. The check didn't have our DFT code's relaxation, spectra and levels, so the errors with those are untested.", "properties": {"density": {"bar": "met", "least_change_taken_as_resolved": "10%"}, "Young's modulus": {"bar": "missed, with an error in a change of 20%, against a bar of 13% and 44% for predicting no change", "least_change_taken_as_resolved": "22%"}, "refractive index": {"bar": "missed, with an error in a change of 11%, against a bar of 3.5% and 22% for predicting no change", "least_change_taken_as_resolved": "13%"}, "mean bond length": {"bar": "missed, with an error in a change of 2.7% among films, against a bar of 2% and 22% for predicting no change", "least_change_taken_as_resolved": "4%"}, "mean coordination number": {"bar": "missed, with an error in a change of 13% (15% among films), against a bar of 10% and 69% for predicting no change", "least_change_taken_as_resolved": "17%"}}, "failed": {"Tauc gap, between like materials": "an error in a change of 29%, against a bar of 9% and 24% for predicting no change"}}, "atoms_in_the_cell": {"Ge": 48, "S": 30, "Sb": 22}, "density_g_per_cm3": 4.639, "youngs_modulus_gpa": null, "mean_coordination": 3.22, "mean_bond_length_angstrom": 2.499, "formation_energy_ev_per_atom": -0.029, "refractive_index": 4.244, "tauc_gap_ev": 0.39, "bulk_modulus_gpa": null, "shear_modulus_gpa": null, "hse06_gap_between_levels_at_gamma_ev": 0.614, "failures": ["It gave no response to a field. As VASP had left it, its gap in r²SCAN is under 0.25 eV, which is too narrow for a finite field."], "structure_from_the_learned_potential": {"cubic_cell_side_angstrom": 13.642, "positions_angstrom": {"Ge": [[6.314, 6.16, 12.063], [2.534, 10.38, 0.875], [6.209, 5.86, 0.947], [8.755, 3.3, 9.305], [0.618, 5.861, 9.558], [6.12, 0.123, 4.717], [12.124, 3.53, 8.013], [3.551, 2.545, 12.046], [0.36, 7.284, 0.827], [1.393, 2.017, 10.986], [0.042, 6.678, 3.316], [4.254, 7.668, 6.262], [4.71, 0.369, 12.047], [5.093, 3.848, 1.802], [5.143, 4.04, 4.288], [1.282, 1.489, 8.501], [3.718, 12.688, 9.012], [7.084, 2.838, 10.994], [4.742, 10.435, 8.429], [5.045, 8.214, 11.844], [8.344, 2.926, 13.079], [6.049, 6.413, 4.888], [6.973, 2.511, 4.99], [9.658, 4.871, 0.324], [1.705, 7.519, 6.254], [7.736, 9.589, 10.565], [0.257, 12.076, 2.698], [0.106, 0.263, 12.39], [12.526, 9.662, 11.537], [8.202, 3.682, 6.899], [4.012, 8.479, 9.683], [3.609, 8.251, 0.106], [9.854, 9.051, 4.575], [1.665, 8.131, 9.916], [10.06, 1.153, 12.893], [3.075, 2.792, 4.972], [3.305, 0.508, 1.803], [8.806, 12.658, 7.578], [10.044, 6.443, 6.915], [11.992, 7.732, 13.006], [9.829, 11.103, 12.912], [1.413, 3.703, 3.365], [12.145, 8.203, 8.189], [9.698, 6.936, 12.62], [6.8, 2.171, 1.213], [12.264, 1.577, 0.336], [1.571, 12.76, 0.635], [11.9, 1.321, 2.8]], "S": [[0.555, 8.665, 4.626], [11.131, 8.503, 1.396], [2.165, 6.607, 13.309], [12.232, 6.684, 10.022], [13.563, 0.318, 3.959], [9.404, 1.142, 8.726], [6.986, 10.18, 8.541], [1.128, 9.743, 11.365], [10.473, 4.006, 6.345], [12.882, 1.463, 7.491], [5.049, 7.65, 1.753], [6.459, 12.95, 6.845], [9.089, 11.362, 10.815], [11.649, 9.998, 9.507], [12.034, 11.523, 12.752], [4.647, 6.833, 8.336], [7.543, 5.882, 6.681], [0.939, 8.988, 7.926], [0.5, 9.544, 1.215], [1.747, 12.972, 7.959], [2.168, 5.816, 3.622], [10.741, 6.993, 4.816], [6.313, 10.008, 12.249], [10.023, 10.142, 6.562], [0.668, 4.222, 11.139], [10.02, 0.053, 5.714], [3.617, 10.498, 2.91], [3.221, 12.523, 11.213], [9.061, 12.994, 0.299], [4.588, 9.922, 6.248]], "Sb": [[5.347, 1.061, 8.301], [12.291, 4.277, 0.54], [11.15, 3.643, 10.524], [4.947, 4.338, 10.627], [8.346, 6.895, 10.382], [7.399, 8.687, 3.636], [12.356, 3.958, 3.422], [2.722, 3.001, 1.004], [9.581, 13.293, 3.155], [1.884, 10.999, 4.547], [3.417, 0.199, 4.481], [8.371, 5.701, 2.536], [7.078, 11.692, 3.22], [11.4, 10.955, 3.262], [11.754, 11.875, 5.983], [5.659, 13.383, 0.852], [8.69, 2.717, 3.028], [8.83, 8.95, 0.631], [0.485, 5.112, 6.952], [6.871, 0.245, 10.582], [11.216, 0.7, 10.52], [2.823, 3.471, 7.53]]}}, "structure_relaxed_by_dft": {"cubic_cell_side_angstrom": 13.664, "positions_angstrom": {"Ge": [[6.216, 6.164, 12.107], [2.489, 10.393, 1.023], [6.179, 5.942, 0.948], [8.701, 3.06, 9.194], [0.597, 5.842, 9.606], [6.12, 0.11, 4.636], [12.095, 3.561, 8.03], [3.434, 2.517, 12.05], [0.382, 7.216, 0.817], [1.248, 2.026, 11.003], [13.585, 6.734, 3.354], [4.377, 7.681, 6.15], [4.721, 0.432, 12.093], [5.072, 3.946, 1.801], [5.167, 4.184, 4.281], [1.198, 1.524, 8.525], [3.603, 12.677, 9.115], [7.04, 2.842, 10.944], [4.534, 10.461, 8.478], [5.031, 8.278, 11.949], [8.348, 2.956, 13.01], [6.337, 6.488, 4.722], [6.934, 2.538, 4.914], [9.682, 4.864, 0.189], [1.834, 7.486, 6.24], [7.667, 9.589, 10.627], [0.308, 12.254, 2.722], [0.113, 0.024, 12.336], [12.661, 9.621, 11.575], [8.23, 3.638, 6.814], [4.089, 8.432, 9.715], [3.66, 8.351, 0.241], [10.126, 9.26, 4.66], [1.745, 8.053, 9.939], [9.972, 1.073, 12.824], [3.1, 2.869, 4.868], [3.311, 0.56, 1.783], [8.665, 11.794, 7.052], [10.054, 6.426, 6.891], [12.058, 7.617, 12.916], [9.859, 10.99, 12.954], [1.329, 3.77, 3.354], [12.328, 8.273, 8.224], [9.678, 6.991, 12.567], [6.806, 2.328, 1.153], [12.232, 1.446, 0.172], [1.639, 12.782, 0.66], [11.809, 1.357, 2.642]], "S": [[0.553, 8.693, 4.726], [11.196, 8.231, 1.409], [2.343, 6.593, 13.496], [12.298, 6.774, 10.137], [13.519, 0.484, 3.889], [9.255, 0.889, 8.726], [6.764, 10.698, 8.891], [1.262, 9.642, 11.442], [10.528, 3.978, 6.318], [12.78, 1.419, 7.623], [5.209, 7.809, 1.816], [6.334, 12.926, 6.762], [9.265, 11.125, 10.801], [11.985, 10.132, 9.521], [12.052, 11.457, 12.84], [4.898, 6.932, 8.287], [7.599, 5.826, 6.68], [1.117, 8.976, 7.953], [0.466, 9.484, 1.203], [1.598, 12.985, 8.162], [2.071, 5.872, 3.593], [10.607, 7.041, 4.773], [6.449, 9.947, 12.461], [10.855, 10.113, 6.65], [0.578, 4.241, 11.197], [9.914, 13.513, 5.58], [3.52, 10.4, 3.078], [3.317, 12.469, 11.349], [8.991, 12.905, 0.191], [4.473, 9.99, 6.301]], "Sb": [[5.344, 0.913, 8.343], [12.316, 4.167, 0.368], [10.976, 3.678, 10.498], [4.846, 4.323, 10.696], [8.187, 6.89, 10.393], [7.55, 9.882, 5.299], [12.242, 3.993, 3.299], [2.71, 3.055, 0.986], [9.651, 13.127, 3.06], [1.815, 11.094, 4.654], [3.43, 0.266, 4.429], [8.414, 5.797, 2.443], [7.001, 11.56, 3.193], [11.559, 10.978, 2.951], [12.003, 12.135, 5.682], [5.685, 13.566, 0.862], [8.676, 2.966, 2.998], [8.923, 8.868, 0.726], [0.429, 5.169, 6.954], [6.88, 0.207, 10.63], [11.073, 0.75, 10.425], [2.716, 3.482, 7.432]]}}, "structure_as_vasp_had_left_it": {"cubic_cell_side_angstrom": 13.646, "positions_angstrom": {"Ge": [[6.25, 6.147, 12.11], [2.478, 10.368, 0.998], [6.183, 5.935, 0.968], [8.673, 3.223, 9.193], [0.632, 5.84, 9.594], [6.199, 0.013, 4.506], [12.131, 3.561, 8.066], [3.461, 2.509, 12.097], [0.369, 7.214, 0.807], [1.299, 2.001, 11.004], [13.55, 6.66, 3.316], [4.311, 7.741, 6.064], [4.769, 0.423, 12.143], [5.071, 3.949, 1.851], [5.182, 4.255, 4.33], [1.266, 1.485, 8.531], [3.71, 12.654, 9.125], [7.051, 2.88, 10.959], [4.663, 10.43, 8.486], [5.019, 8.226, 11.878], [8.345, 2.953, 13.045], [6.401, 6.698, 4.719], [6.88, 2.545, 5.022], [9.703, 4.841, 0.251], [1.78, 7.476, 6.149], [7.698, 9.518, 10.54], [0.252, 12.227, 2.675], [0.129, 0.029, 12.302], [12.634, 9.627, 11.546], [8.217, 3.808, 6.798], [4.062, 8.396, 9.652], [3.652, 8.333, 0.197], [10.051, 9.227, 4.708], [1.715, 8.091, 9.887], [9.949, 1.061, 12.808], [3.154, 2.822, 4.881], [3.319, 0.526, 1.836], [8.779, 12.448, 7.342], [10.115, 6.491, 6.938], [12.041, 7.632, 12.896], [9.809, 10.953, 12.894], [1.308, 3.703, 3.434], [12.278, 8.263, 8.169], [9.692, 6.934, 12.579], [6.821, 2.332, 1.223], [12.211, 1.399, 0.187], [1.647, 12.765, 0.642], [11.667, 1.32, 2.652]], "S": [[0.459, 8.645, 4.649], [11.168, 8.335, 1.382], [2.313, 6.579, 13.448], [12.279, 6.732, 10.078], [13.404, 0.438, 3.883], [9.343, 1.048, 8.62], [6.927, 10.212, 8.555], [1.244, 9.695, 11.385], [10.553, 4.04, 6.365], [12.816, 1.405, 7.644], [5.191, 7.817, 1.789], [6.431, 12.873, 6.73], [9.191, 11.151, 10.751], [11.902, 10.099, 9.5], [12.0, 11.453, 12.801], [4.683, 6.843, 8.177], [7.629, 6.021, 6.71], [1.066, 8.97, 7.886], [0.439, 9.488, 1.148], [1.689, 12.921, 8.169], [2.061, 5.818, 3.604], [10.681, 7.055, 4.798], [6.374, 9.978, 12.277], [10.708, 10.173, 6.668], [0.608, 4.22, 11.186], [9.879, 13.617, 5.518], [3.459, 10.34, 3.079], [3.34, 12.482, 11.352], [8.939, 12.86, 0.172], [4.342, 10.042, 6.314]], "Sb": [[5.401, 0.932, 8.288], [12.336, 4.116, 0.403], [10.998, 3.65, 10.537], [4.83, 4.329, 10.712], [8.241, 6.828, 10.388], [7.436, 9.529, 5.181], [12.196, 3.952, 3.34], [2.71, 3.029, 1.038], [9.436, 12.994, 2.985], [1.742, 11.085, 4.622], [3.46, 0.198, 4.487], [8.422, 5.832, 2.479], [6.889, 11.216, 3.119], [11.469, 10.957, 3.03], [11.938, 12.146, 5.713], [5.723, 13.532, 0.945], [8.654, 3.008, 3.117], [8.859, 8.847, 0.695], [0.51, 5.115, 6.962], [6.897, 0.247, 10.628], [11.087, 0.713, 10.427], [2.804, 3.434, 7.458]]}}, "notes_on_the_results": {"why_null": "Values of youngs_modulus_gpa, bulk_modulus_gpa and shear_modulus_gpa that aren't known to be sound are left out."}, "run_times": ["melt and quench on a learned NEP in LAMMPS, and an anneal on PET-MAD-S 1.6, 6 runs (100 atoms): 1,201 to 1,251 s each on 4 vCPUs (AMD EPYC).", "r²SCAN+rVV10 relaxation in our DFT code, 6 runs (100 atoms): 47 to 310 s each on 8 vCPUs (AMD EPYC, Intel Xeon).", "r²SCAN optical spectrum and HSE06 levels in our DFT code, 6 runs (100 atoms): 88 to 106 s each on 16 vCPUs (AMD EPYC)."]}